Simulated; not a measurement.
{"material": "amorphous SiO₂/largely crystalline HfO₂ with an oxide layer of 75% Zr and 25% Sr", "family": "dipole layers between amorphous silica and largely crystalline hafnia", "design": {"dopant": "Sr", "codopant": "Zr", "share": 75}, "added_cations_1e14_per_cm2": {"Sr": 1.81, "Zr": 5.44}, "method": "Learned potentials made this structure. NEP89 quenched the two films, and PET-MAD relaxed them, and then, with every mass set to 25 u, melted the middle of the stack at 5000 K, held it at 3200 K for 4.5 ps, cooled it to 1400 K in 9 ps and then to 100 K, and relaxed it. r²SCAN at 500 eV (PAW, Γ point, dipole correction) then relaxed it for up to 12 steps, towards 0.12 eV/Å. Atoms tagged 0 stayed where the potentials put them, and those tagged 2 moved as one body. The undoped stacks' and crystalline oxides' values were calculated beforehand in the DFT code, with the same PAW files. A threshold shift is the vacuum step of a blank, which is the same stack with a layer of HfO₂, less this stack's.", "check_against_measurements": "This method missed its check: for six elements, differences between mean shifts were 0.32 V off, where 0.25 was allowed and predicting no change gives 0.44. That supports a large change's direction, and not its size. The other quantities are unchecked. Measured with Sr alone, in other stacks: the most negative of five caps of unknown dose (Kirsch et al., Applied Physics Letters, 2008), whose shifts were 0.25 to 0.6 V in size (Sivasubramani et al., VLSI Symposium 2007). No measured shift was compared for Zr.", "limits": "There is no silicon channel, gate metal or fixed charge, and the layer was put at the interface by hand. The potentials have no explicit long-range electrostatics. PET-MAD's energies favour large dipoles more than r²SCAN's do, so it probably exaggerates differences between layers. The slab's free faces can set its gap. The melt's height is fixed by an assumed volume for each oxide, which the added thickness mostly repeats.", "note": "This is one small glass. Its step scatters from glass to glass by 0.6 to 1.2 V, depending on the layer, so only the mean of many is a prediction. A state's shares are as the DFT code divides it among the atoms, and another division would give other shares.", "zero_of_the_shifts": "The blank only adds HfO₂ to HfO₂, which should shift nothing, yet its vacuum step lies 0.26 ± 0.05 V from that of the stack with no layer, for an unknown cause. So the zero of these shifts is unsure by about that much, and those from the blank were mostly more negative than the measured ones.", "threshold_shift_of_all_cells_V": {"mean": -0.429, "standard_error": 0.064, "cells": 127, "mean_from_the_stack_with_no_layer": -0.161}, "r2SCAN": {"vacuum_step_hafnia_less_silica_eV": -0.268, "slab_gap_eV": 4.109, "highest_filled_state_shares": {"O": 0.96, "Si": 0.0, "Hf": 0.04, "Zr": 0.0, "Sr": 0.0}, "lowest_empty_state_shares": {"O": 0.59, "Si": 0.28, "Hf": 0.02, "Zr": 0.09, "Sr": 0.01}, "threshold_shift_V": -1.101, "largest_force_left_eV_per_angstrom": 0.284, "dopants": {"Sr": {"effective_coordination_number": 6.35, "oxygen_bond_angstrom": 2.56, "share_of_its_oxygens_on_Si": 0.54, "share_of_its_oxygens_on_Hf": 0.54}, "Zr": {"effective_coordination_number": 4.88, "oxygen_bond_angstrom": 2.07, "share_of_its_oxygens_on_Si": 0.27, "share_of_its_oxygens_on_Hf": 0.59}}, "Si_O_Si_bridges": 42, "oxygens_on_one_Si": 11, "O_O_bonds": 0}, "structure_from_the_learned_potentials": {"cell_angstrom": [10.5, 10.5, 29.0], "elements": "O O Si O O O O Si Si O O Si O O O Si O O Si Si Si O O Si O O O Si O O Si Si O O O O O Si Si O O O Si Si O O Si O O Si O O O O O O O O O Si O Si Si O O O O Si Si O O Si Hf O O O Hf Hf O O O Hf O Hf O Hf Hf O O Hf Hf O O O O Hf O O O O Hf Hf O Hf Hf O O O O O O O O O Hf Hf Hf Hf O O O O O Hf O O Hf O O O O Hf O O O Hf Hf O O O Hf O O O Zr Zr O O Zr O O O Sr O Zr Zr O Sr O O Zr O O O O O", "tags": "1000101110101100011011011111001100111011010100010001010111100101000010001122121211112122222221222112121221121122111212221221111111121222112212211111111111111111111111", "positions_angstrom": [[7.842, 4.515, 10.625], [0.514, 7.755, 7.939], [7.578, 5.099, 5.977], [5.448, 2.96, 7.331], [9.687, 0.445, 11.171], [6.96, 9.418, 5.76], [8.73, 7.17, 14.11], [9.461, 4.538, 10.715], [2.646, 0.524, 9.402], [1.35, 4.02, 5.393], [2.541, 8.79, 13.502], [0.034, 3.964, 6.377], [1.266, 1.292, 9.711], [3.724, 7.846, 10.745], [3.249, 5.728, 5.623], [6.077, 6.374, 8.231], [7.47, 6.648, 5.403], [10.019, 5.775, 9.771], [10.156, 1.425, 9.951], [3.808, 7.034, 6.387], [3.98, 4.182, 11.395], [0.053, 9.223, 13.105], [5.039, 7.69, 5.558], [9.361, 10.207, 12.587], [9.987, 5.89, 16.383], [6.712, 1.329, 10.639], [5.55, 9.421, 10.018], [6.666, 5.501, 11.098], [6.71, 7.757, 7.664], [0.316, 5.029, 7.569], [6.34, 0.234, 9.64], [4.344, 9.266, 11.181], [4.504, 6.445, 7.761], [2.979, 3.756, 7.464], [9.896, 3.013, 10.229], [3.309, 0.007, 10.783], [6.275, 7.843, 14.072], [4.164, 3.02, 8.288], [7.586, 7.763, 13.136], [8.052, 9.217, 12.514], [4.05, 3.232, 5.14], [2.035, 6.309, 9.265], [5.555, 2.891, 5.725], [1.2, 8.06, 13.04], [9.461, 0.794, 8.571], [3.743, 1.508, 8.697], [9.966, 0.881, 7.042], [9.224, 0.811, 13.758], [0.534, 10.145, 6.729], [2.902, 4.169, 5.873], [2.411, 9.718, 8.468], [6.049, 6.221, 9.798], [6.595, 4.036, 5.213], [5.499, 4.653, 11.837], [0.008, 2.388, 6.765], [4.883, 9.62, 12.61], [7.266, 6.706, 11.974], [2.99, 5.454, 11.492], [1.284, 7.475, 11.534], [0.559, 6.25, 8.58], [9.084, 4.483, 5.812], [6.118, 7.828, 15.668], [1.488, 8.949, 7.383], [4.227, 3.704, 9.802], [8.576, 0.774, 6.232], [6.12, 1.372, 5.55], [6.996, 5.216, 7.512], [7.029, 0.372, 6.486], [2.518, 6.784, 10.733], [2.605, 8.134, 6.497], [6.599, 0.377, 8.11], [6.583, 7.89, 6.04], [9.851, 0.422, 19.778], [3.054, 8.984, 20.047], [6.63, 5.562, 23.852], [1.711, 0.314, 22.046], [4.465, 3.838, 19.807], [2.822, 9.061, 22.328], [8.386, 2.111, 20.169], [9.487, 3.813, 21.847], [6.823, 2.445, 14.036], [1.195, 5.79, 17.625], [3.187, 5.484, 20.328], [9.614, 7.35, 19.711], [4.187, 2.064, 23.816], [1.872, 2.152, 18.35], [0.235, 0.311, 23.433], [4.241, 0.315, 21.852], [9.436, 2.064, 23.807], [2.824, 2.064, 22.336], [8.072, 5.562, 22.324], [9.434, 5.567, 23.803], [6.631, 9.057, 23.852], [3.133, 2.101, 20.137], [1.378, 2.062, 23.86], [5.486, 0.309, 23.437], [4.238, 3.811, 21.852], [0.703, 3.835, 18.055], [8.479, 0.299, 18.302], [6.957, 3.81, 22.045], [4.171, 7.152, 19.667], [5.485, 7.309, 23.43], [0.43, 2.173, 19.928], [5.485, 3.81, 23.438], [8.073, 2.061, 22.329], [8.499, 5.573, 20.279], [3.068, 6.802, 17.984], [1.708, 3.812, 22.046], [6.006, 3.538, 17.317], [3.207, 0.39, 18.2], [9.485, 7.311, 21.84], [6.958, 0.311, 22.042], [0.456, 7.715, 17.922], [5.497, 8.796, 19.379], [7.276, 2.077, 18.451], [0.233, 3.812, 23.435], [7.197, 9.195, 18.378], [2.822, 5.564, 22.33], [1.377, 5.565, 23.854], [9.489, 0.316, 21.845], [8.254, 9.018, 20.168], [4.236, 7.31, 21.846], [6.63, 2.058, 23.856], [4.546, 0.345, 19.606], [0.417, 5.751, 19.571], [0.329, 9.136, 19.938], [1.766, 9.27, 18.374], [5.686, 2.203, 19.795], [2.403, 5.109, 16.031], [0.241, 3.566, 14.519], [5.302, 5.561, 18.904], [0.233, 7.312, 23.427], [8.249, 7.258, 18.137], [1.704, 7.312, 22.035], [4.188, 9.06, 23.802], [8.072, 9.061, 22.322], [9.835, 3.972, 19.744], [2.09, 2.183, 16.21], [6.956, 7.311, 22.035], [1.379, 9.059, 23.852], [9.914, 5.456, 14.174], [9.437, 9.063, 23.797], [4.186, 5.565, 23.807], [7.764, 1.867, 16.344], [5.716, 2.249, 15.682], [8.703, 2.49, 14.75], [3.417, 3.719, 18.111], [7.227, 8.794, 16.346], [4.405, 5.085, 16.932], [8.488, 3.866, 18.181], [4.62, 8.314, 15.994], [4.434, 3.792, 15.279], [5.218, 1.472, 12.502], [0.843, 6.892, 14.1], [8.048, 5.425, 17.003], [2.327, 3.444, 14.859], [6.19, 6.281, 16.296], [9.927, 8.594, 15.826], [5.977, 0.45, 18.066], [1.918, 9.318, 16.276], [3.434, 9.583, 15.068], [8.266, 4.518, 15.133], [0.666, 0.438, 18.143], [3.421, 3.142, 12.503], [4.447, 0.866, 14.985], [9.822, 4.859, 12.261]]}, "structure_after_r2SCAN": {"cell_angstrom": [10.5, 10.5, 29.0], "elements": "O O Si O O O O Si Si O O Si O O O Si O O Si Si Si O O Si O O O Si O O Si Si O O O O O Si Si O O O Si Si O O Si O O Si O O O O O O O O O Si O Si Si O O O O Si Si O O Si Hf O O O Hf Hf O O O Hf O Hf O Hf Hf O O Hf Hf O O O O Hf O O O O Hf Hf O Hf Hf O O O O O O O O O Hf Hf Hf Hf O O O O O Hf O O Hf O O O O Hf O O O Hf Hf O O O Hf O O O Zr Zr O O Zr O O O Sr O Zr Zr O Sr O O Zr O O O O O", "tags": "1000101110101100011011011111001100111011010100010001010111100101000010001122121211112122222221222112121221121122111212221221111111121222112212211111111111111111111111", "positions_angstrom": [[7.906, 4.472, 10.55], [0.514, 7.755, 7.939], [7.578, 5.099, 5.977], [5.448, 2.96, 7.331], [9.984, 0.503, 11.115], [6.96, 9.418, 5.76], [9.139, 7.203, 13.875], [9.523, 4.53, 10.678], [2.649, 0.531, 9.383], [1.35, 4.02, 5.393], [2.979, 8.748, 13.037], [0.034, 3.964, 6.377], [1.319, 1.412, 9.516], [3.817, 7.891, 10.66], [3.249, 5.728, 5.623], [6.077, 6.374, 8.231], [7.47, 6.648, 5.403], [10.039, 5.813, 9.775], [10.238, 1.479, 9.866], [3.808, 7.034, 6.387], [4.123, 4.244, 11.337], [0.442, 9.31, 13.022], [5.039, 7.69, 5.558], [9.701, 10.224, 12.493], [10.536, 5.957, 16.185], [7.108, 1.229, 10.605], [5.465, 9.569, 10.043], [6.798, 5.515, 11.043], [6.71, 7.757, 7.664], [0.316, 5.029, 7.569], [6.463, 0.212, 9.654], [4.272, 9.349, 11.245], [4.504, 6.445, 7.761], [2.979, 3.756, 7.464], [9.965, 3.053, 10.112], [3.182, 0.019, 10.818], [6.671, 8.0, 13.822], [4.164, 3.02, 8.288], [7.986, 7.776, 12.921], [8.455, 9.194, 12.252], [4.05, 3.232, 5.14], [2.084, 6.279, 9.177], [5.555, 2.891, 5.725], [1.53, 8.108, 12.859], [9.461, 0.794, 8.571], [3.743, 1.508, 8.697], [9.966, 0.881, 7.042], [9.539, 0.784, 13.679], [0.534, 10.145, 6.729], [2.902, 4.169, 5.873], [2.411, 9.718, 8.468], [6.07, 6.218, 9.793], [6.595, 4.036, 5.213], [5.636, 4.688, 11.825], [0.008, 2.388, 6.765], [5.038, 9.863, 12.559], [7.532, 6.709, 11.808], [3.121, 5.494, 11.405], [1.36, 7.469, 11.372], [0.559, 6.25, 8.58], [9.084, 4.483, 5.812], [6.641, 7.966, 15.435], [1.488, 8.949, 7.383], [4.345, 3.71, 9.779], [8.576, 0.774, 6.232], [6.12, 1.372, 5.55], [6.996, 5.216, 7.512], [7.029, 0.372, 6.486], [2.627, 6.804, 10.608], [2.605, 8.134, 6.497], [6.599, 0.377, 8.11], [6.583, 7.89, 6.04], [10.626, 0.518, 19.408], [3.843, 9.109, 19.638], [7.482, 5.682, 23.483], [2.564, 0.434, 21.677], [5.276, 3.941, 19.408], [3.674, 9.181, 21.958], [9.209, 2.212, 19.835], [10.34, 3.933, 21.478], [7.3, 2.559, 13.878], [1.883, 5.901, 17.27], [4.025, 5.588, 19.965], [10.411, 7.489, 19.35], [5.04, 2.184, 23.447], [2.602, 2.266, 18.003], [1.088, 0.431, 23.064], [5.094, 0.435, 21.483], [10.289, 2.184, 23.438], [3.677, 2.184, 21.967], [8.924, 5.682, 21.955], [10.287, 5.687, 23.434], [7.484, 9.177, 23.483], [3.94, 2.209, 19.761], [2.231, 2.182, 23.491], [6.339, 0.429, 23.068], [5.091, 3.931, 21.483], [1.382, 3.936, 17.684], [9.202, 0.42, 17.957], [7.81, 3.93, 21.676], [4.936, 7.26, 19.298], [6.338, 7.429, 23.061], [1.222, 2.272, 19.574], [6.338, 3.93, 23.068], [8.926, 2.181, 21.96], [9.286, 5.711, 19.871], [3.791, 6.858, 17.632], [2.561, 3.932, 21.677], [6.591, 3.616, 17.169], [3.927, 0.521, 17.826], [10.338, 7.431, 21.472], [7.81, 0.431, 21.673], [1.184, 7.828, 17.548], [6.275, 8.93, 19.065], [8.011, 2.19, 18.194], [1.086, 3.932, 23.066], [7.925, 9.332, 18.061], [3.674, 5.684, 21.961], [2.23, 5.685, 23.485], [10.342, 0.436, 21.476], [9.077, 9.163, 19.811], [5.088, 7.43, 21.477], [7.483, 2.178, 23.487], [5.264, 0.458, 19.252], [1.201, 5.867, 19.221], [1.147, 9.249, 19.557], [2.518, 9.404, 17.946], [6.476, 2.274, 19.55], [3.045, 5.258, 15.652], [0.753, 3.662, 14.3], [6.105, 5.717, 18.531], [1.086, 7.432, 23.058], [8.961, 7.459, 17.804], [2.557, 7.432, 21.666], [5.041, 9.18, 23.433], [8.924, 9.181, 21.953], [10.608, 4.071, 19.376], [2.731, 2.246, 15.889], [7.808, 7.431, 21.666], [2.232, 9.179, 23.483], [10.355, 5.518, 14.07], [10.29, 9.183, 23.428], [5.039, 5.685, 23.438], [8.37, 1.993, 16.102], [6.274, 2.236, 15.593], [9.198, 2.614, 14.487], [4.053, 3.896, 17.807], [7.794, 8.919, 16.037], [5.02, 5.197, 16.571], [9.158, 3.95, 17.9], [5.155, 8.468, 15.777], [5.026, 3.786, 15.052], [5.656, 1.711, 12.426], [1.264, 6.991, 13.984], [8.591, 5.563, 16.877], [2.866, 3.538, 14.559], [6.772, 6.42, 16.006], [10.472, 8.716, 15.601], [6.661, 0.611, 17.688], [2.536, 9.446, 15.822], [4.062, 9.633, 14.595], [8.754, 4.625, 15.019], [1.386, 0.543, 17.756], [3.616, 3.192, 12.461], [5.043, 0.901, 14.76], [9.937, 4.762, 12.212]]}, "run_times": ["melt and quench of 2 cells with the learned potential PET-MAD, 64 runs (166 atoms): 2,000 to 5,212 s each on 4 vCPUs (AMD EPYC, Intel Xeon).", "r²SCAN relaxation, 128 runs (166 atoms): 101 to 847 s each on 16 vCPUs (AMD EPYC, Intel Xeon).", "HSE06 single point, 4 runs (166 atoms): 490 to 643 s each on 16 vCPUs (AMD EPYC)."]}